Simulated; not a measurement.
{"formula": "Ta3W", "space_group": "Fm-3m", "property": "dilute substitutional solute", "of": {"solute": "Si"}, "method": {"name": "r²SCAN supercell, relaxed in a fixed cell and corrected for its strain", "program": "dft", "known_error": "In pure non-magnetic metals, plain r²SCAN missed 22 measured heats of solution by 0.13 eV on average and up to 0.5, 32 changes of volume by 0.6 Å³ and up to 3.8, with transition metals' the worst, and 18 bindings with a vacancy by 0.07 eV and up to 0.2, and all three heats at saturation were 0.3 to 0.7 eV too high; no compound was checked."}, "notes": ["One atom of Si took the place of one of Ta or W in a supercell of 64 atoms that repeats every 11.3 Å, and the atoms were relaxed in the fixed cell. Each of three unlike sites was calculated.", "An element's sites are numbered in the order in which the structure lists them.", "The values leave out spin–orbit coupling."], "caution": "The crystal's structure or ground state is in some doubt; see the notes after the results.", "values": {"replaces": "Ta", "site": ["Ta", "4a", 0, 0, 0], "heat_of_solution_from_its_element_eV": -0.67, "chemical_potential_of_the_replaced_atom_for_that_heat_from_its_element_eV": -0.01, "heat_of_solution_at_saturation_eV": 1.23, "change_of_volume_Å3_per_solute_atom": -4.5, "strongest_binding_with_a_neighbouring_vacancy_that_is_not_rare_at_that_chemical_potential_eV": null}, "structure": {"cell": {"a": 6.526}, "sites": [["Ta", "4a", 0, 0, 0], ["Ta", "8c", 0.25, 0.25, 0.25], ["W", "4b", 0.5, 0.5, 0.5]], "relaxed_in": "r²SCAN", "starting_structure": "an ordered model of a disordered alloy, made by putting other elements into a structure from the Materials Project or the Crystallography Open Database and relaxing it with the learned potential PET-OMat"}, "ground_state": {"method": "r²SCAN", "program": "dft", "energy_above_hull_meV_per_atom": 24, "magnetic_order": "none"}, "notes_on_the_results": {"notes": ["Its heat of solution on Ta1 is −0.67 eV, counted from Si (space group Fd-3m), so dissolving it gives off heat. By these energies the host lies above a mixture of other phases, and so can't grow in equilibrium. The conditions that those would set stand in for its growth, with a chemical potential, counted from the element at 0 K, of −0.01 eV for Ta. The heat would be −0.60 eV on W and 0.01 eV on Ta2. At saturation the heat on Ta1 is 1.23 eV, with chemical potentials, counted from the elements at 0 K, of −1.89 eV for Si and −0.01 eV for Ta, in equilibrium with solid Ta₄W from Alexandria, solid Ta₂W from Alexandria and solid Ta₃Si from the Materials Project. That heat depends on how stable solid Ta₄W and solid Ta₂W really are, for which only a predicted structure was used. The higher the heat at saturation, the less dissolves. The host lies 22 meV per atom above its competing phases of other formulas, and is taken as level with them for the chemical potentials, which is a convention: setting them by the host and some of those phases could move a heat by many times that much.", "With the Si on Ta1, relaxing moves the nearest atoms: 8 Ta by 0.02 Å inwards; 6 W by 0.02 Å inwards. The Si stays on the site, and as nearest neighbours has 8 Ta at 2.81 Å and 6 W at 3.24 Å. By the cell's stress and the host's bulk modulus, each atom of Si would shrink the crystal by 4.5 Å³, or 26% of a mean atom's volume. This state has no moments, and no run started with one on the solute.", "On W the Si would change the volume by −2.5 Å³, and has 14 Ta at 2.83 to 3.24 Å. On Ta2 it would change the volume by −4.8 Å³, and has 10 Ta at 2.80 to 3.23 Å and 4 W at 2.80 Å.", "Its binding energy with a vacancy of W at 3.26 Å is 0.56 eV, so they attract. There the Si, which is on Ta1, moves 0.09 Å away from the empty site. With other neighbours it is 0.01 eV for Ta2 at 2.83 Å. Each is counted from the solute and the vacancy in cells of their own, with every cell corrected for its strain. A lone vacancy takes 2.78 eV on Ta1, 3.75 eV on Ta2 and 3.79 eV on W, in the growth for which the heat of solution is given. The vacancies' order may differ at other chemical potentials. No other form of a vacancy was sought, such as one in which another element's atom has moved in or two neighbours have bonded, and that can be much cheaper. No binding was calculated with a vacancy of Ta1, since no other such site lies within 4.5 Å of the Si. A kind that takes over 0.3 eV more than the cheapest is rare, and its binding doesn't count, so there is no value. No binding was calculated with the Si on W, where its heat is within 0.1 eV of the lowest.", "No site between the atoms was calculated. Each cell without a vacancy was relaxed again after the Si had been pushed 0.3 Å off its place, so that no symmetry could hold it. That gained no more than 0.02 eV. The cells with a vacancy kept their starting symmetry. A lower form may still have been missed. Zero-point motion and the entropy of vibrations are left out.", "The remaining notes are on the crystal's structure and ground state.", "The crystal lies 24 meV per atom above another structure of this formula, one from Alexandria in space group Immm."]}, "run_times": {"this_property": ["Choice of a supercell: 2 s on 16 vCPUs (Intel Xeon).", "r²SCAN single point, 5 runs: from 4 s (4 atoms, 2,000 k-points) to 5.8 min (63 atoms, 3×3×3 k-mesh, spin-polarised) on 4 vCPUs, summing to 8.8 min.", "r²SCAN single point, 14 runs: from 29 s to 3.0 min (both of those: 63 atoms, 5×5×5 k-mesh) on 16 vCPUs (AMD EPYC), summing to 16 min.", "r²SCAN relaxation in a fixed cell, 17 runs (3×3×3 k-mesh): from 22 s (64 atoms, 4 steps) to 6.5 min (64 atoms, 5 steps) on 16 vCPUs, summing to 29 min.", "r²SCAN relaxation in a fixed cell, 2 runs (3×3×3 k-mesh): 1.9 min (64 atoms, 4 steps) and 3.6 min (63 atoms, 5 steps) on 4 vCPUs (Intel Xeon).", "Together these used 13 vCPU-hours.", "Its runs, timed or not, include those on the perfect crystal, but not any shared ones behind its elements' energies and its competing phases."]}}